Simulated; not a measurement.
{"layers_of": "Cp", "formula": "C5H5", "series": "Only the coverage changes.", "abbreviations": {"Cp": "cyclopentadienyl, C5H5"}, "face": "TaSi₂(10-12)", "about": "Part of a network of reactions for the thermal atomic layer deposition of TaSi2 on itself. The slab was cut from the crystal at rev-vdW-DF2's lattice (a = 4.800, c = 6.586 Å), and is 7.6 Å thick, with its lowest 52% of atoms held and Si outermost. In rev-vdW-DF2 it had the lowest surface energy of 24 endings of 6 low-index faces that aren't polar, each in its smallest cell, at chemical potentials midway between those of the film's equilibria with its two neighbouring solids. In rev-vdW-DF2's tests of this slab with Cl, CO and an adatom, a finer k-mesh than the energies' moved an energy of adsorption by up to 0.009 eV (0.6%), a wider cell (where the site was the same) by 0.01 eV (0.7%), and more held layers by 0.06 eV (3.8%), where the percentages are of those energies' mean size.", "method": "Plane-wave PAW DFT in our DFT code. rev-vdW-DF2 made the structures and vibrations, from starts that learned potentials proposed, and r²SCAN+rVV10, optB88-vdW and RPBE are single points on those structures. optB88-vdW is close kin to rev-vdW-DF2, so their agreement shows little. RPBE has no dispersion, so it binds large fragments too weakly, to the slab and to each other. A star marks what is adsorbed. Energies are electronic, with no zero-point energy unless they say so. PET-MAD ran with D3 dispersion. The slab is Ta27Si60, with its lowest 45 atoms held, in a cell of 1.53 nm² by 25 Å, with a dipole correction. Its k-mesh is 2×2 shifted for structures and 3×3 shifted for energies, which are extrapolated from a Gaussian smearing of 0.2 eV. Each energy had a search for lower electronic states. rev-vdW-DF2's also tested for a magnet, and the other methods have spin only where it found one. Each layer is the lowest that was found with every copy whole and touching the slab, and with no atom of the slab over about 1.8 Å from its site. It has to repeat with the cell, so an order that doesn't fit is missed. Copies may not come within bonding distance, of about 1.25 single bonds, except by metal, Si or B atoms, or as bare P. Nothing here tests a layer against breaking up, or against a compound of the film. The cell holds only a few copies, and some counts can't pack evenly in it. So where the binding jumps, and by how much, depends on the cell as well as on the ligand. ", "known_errors": ["Against 9 binding energies of H, O and small molecules on Ru, Rh and Ir, derived from measurements, the mean absolute error was 0.33 eV (29% of the mean size) in rev-vdW-DF2, 0.49 (43%) in r²SCAN+rVV10, 0.33 (29%) in optB88-vdW and 0.29 (25%) in RPBE. In rev-vdW-DF2, all of them were too strong. RPBE's error is mostly that of NH₃ and two alkanes, which it binds too weakly or not at all. In rev-vdW-DF2, 7 differences between them of over 0.2 eV (0.61 on average) were 25% off, and 100% had the right sign. So rev-vdW-DF2 missed our pass mark (0.2 eV and 25%, with differences under 50% off and 85% right in sign). Trends between faces are barely tested. No measured case had a halogen, a precursor or a large ligand, or was on Mo or a compound.", "Against the 7 densest layers seen in vacuum on Ru and Rh, the mean absolute error was 0.10 of a layer (17% of the mean size) in rev-vdW-DF2, 0.14 (23%) in r²SCAN+rVV10, 0.10 (17%) in optB88-vdW and 0.08 (14%) in RPBE. Ours end where one more molecule binds by under 30 kT, partly at assumed temperatures, and Cl's and Br's were 56% and 31% too dense in rev-vdW-DF2, though slow sticking may limit the measured ones. Against 2 measured falls of binding with coverage on Ru, the mean absolute error was 0.18 eV (41% of the mean size) in rev-vdW-DF2, 0.15 (34%) in r²SCAN+rVV10, 0.18 (40%) in optB88-vdW and 0.07 (16%) in RPBE. So rev-vdW-DF2 met our pass mark (20% in the layers, and 0.2 eV and 50% in the falls). No measured case was of a large ligand, or on Mo or a compound.", "For 42 random fragments and faces, a search twice as long from another seed differed by 0.010 eV a copy on average over 216 counts (4% of their mean change with coverage), and 0.24 at worst, where no atom of the slab had moved by over 0.8 Å. Where one had, it was 0.037 eV a copy on average over 69 counts (11% of their mean change with coverage), and 0.23 at worst.", "In 54 random cases with no spin in the narrower cells, VASP's r²SCAN+rVV10 gave the changes in a copy's mean energy with coverage within 0.011 eV of this program's on average (2.4% of their mean size), and 0.05 eV at worst."], "search": "At each count the learned potential PET-MAD began 64 to 128 relaxations, of ordered and random arrangements and of changes to the lowest. Another learned potential also ranked the lowest, with short anneals. DFT relaxed up to 5 of each count, and a lower one may exist.", "reaction": "5 CH4(g) → (Cp)* + 7.5 H2(g)", "how_to_read": "A further copy's energy is the mean for those added since the row before. Structures have z from the clean slab's highest atom, and leave out H. Distances between copies leave out H.", "clean_face_in_rev-vdW-DF2": {"sides_Å": [[14.3, 0.0], [-4.64, 10.68]], "repeats_of_its_smallest_cell": 3, "work_function_eV": 4.94, "highest_atoms_Å": "Si 5.92 6.02 -2.36; Si 2.70 2.46 -2.36; Si 9.14 9.58 -2.36; Si 8.87 4.92 -1.91; Si 5.65 1.36 -1.91; Si -2.21 8.48 -1.91; Si 10.40 1.93 -1.41; Si 2.54 9.04 -1.41; Si -0.68 5.49 -1.41; Ta 6.73 8.53 -1.60; Ta 3.51 4.97 -1.60; Ta 0.29 1.41 -1.60; Ta 6.55 3.79 -1.23; Ta 3.32 0.23 -1.23; Ta 9.77 7.35 -1.23; Ta 7.91 0.91 -0.78; Ta 0.05 8.03 -0.78; Ta 11.13 4.47 -0.78; Si 12.21 0.26 -0.68; Si 4.35 7.38 -0.68; Si 1.12 3.83 -0.68; Si 7.38 6.23 -0.38; Si 4.16 2.67 -0.38; Si -3.71 9.79 -0.38; Si 4.90 9.77 -0.04; Si 1.68 6.21 -0.05; Si 12.76 2.65 -0.04; Si 8.87 3.31 0.00; Si 1.00 10.43 0.00; Si -2.22 6.87 0.00"}, "layers": [{"copies": 1, "per_nm²": 0.7, "each_further_copy_eV": {"rev-vdW-DF2": 5.19, "r²SCAN+rVV10": 5.8, "optB88-vdW": 5.19, "RPBE": 6.64, "range": "1.45 eV, 25% of their mean size (0.61 eV without RPBE)", "signs": "agree"}, "in_rev-vdW-DF2": {"copies_by_their_bonds": {"C to 1 Si; C to 1 Ta (×2)": 1}, "bonds_to_the_slab_Å": {"C–Si": "1.95", "C–Ta": "2.61 to 2.76"}, "mean_bader_charge_e": -0.66, "work_function_eV": 4.48, "largest_move_of_a_slab_atom_Å": 0.26, "structure_Å": "C 0.56 5.62 2.46; C 1.67 6.35 1.84; C 1.15 7.74 1.63; C -0.21 7.74 2.02; C -0.54 6.43 2.54"}}, {"copies": 2, "per_nm²": 1.3, "each_further_copy_eV": {"rev-vdW-DF2": 5.34, "r²SCAN+rVV10": 5.96, "optB88-vdW": 5.32, "RPBE": 6.86, "range": "1.54 eV, 26% of their mean size (0.64 eV without RPBE)", "signs": "agree"}, "mean_of_all_copies_eV": {"rev-vdW-DF2": 5.26, "r²SCAN+rVV10": 5.88, "optB88-vdW": 5.26, "RPBE": 6.75}, "in_rev-vdW-DF2": {"copies_by_their_bonds": {"C to 1 Si; C to 1 Ta (×2)": 2}, "bonds_to_the_slab_Å": {"C–Si": "1.94 to 1.98", "C–Ta": "2.56 to 2.79"}, "to_the_nearest_other_copy_Å": "3.44", "mean_bader_charge_e": -0.68, "work_function_eV": 4.13, "largest_move_of_a_slab_atom_Å": 0.31, "structure_Å": "C 0.76 5.83 2.64; C 1.84 6.41 1.84; C 1.40 7.82 1.59; C 0.10 7.96 2.10; C -0.27 6.73 2.76; C 10.46 2.77 2.51; C 11.57 1.98 2.44; C 12.68 2.72 1.82; C 12.13 4.10 1.61; C 10.77 4.09 1.99"}}, {"copies": 3, "per_nm²": 2.0, "each_further_copy_eV": {"rev-vdW-DF2": 5.51, "r²SCAN+rVV10": 6.25, "optB88-vdW": 5.41, "RPBE": 7.03, "range": "1.62 eV, 27% of their mean size (0.84 eV without RPBE)", "signs": "agree"}, "mean_of_all_copies_eV": {"rev-vdW-DF2": 5.34, "r²SCAN+rVV10": 6.01, "optB88-vdW": 5.31, "RPBE": 6.84}, "in_rev-vdW-DF2": {"copies_by_their_bonds": {"C to 1 Si; C to 1 Ta (×2)": 2, "C to 1 Si": 1}, "bonds_to_the_slab_Å": {"C–Si": "1.94 to 2.01", "C–Ta": "2.56 to 2.77"}, "to_the_nearest_other_copy_Å": "3.43 to 3.70", "mean_bader_charge_e": -0.66, "work_function_eV": 4.08, "largest_move_of_a_slab_atom_Å": 0.3, "structure_Å": "C 4.03 9.37 2.65; C 5.11 9.97 1.86; C 4.66 11.37 1.59; C 3.34 11.48 2.07; C 2.99 10.26 2.74; C 7.81 4.48 2.83; C 6.45 4.15 2.48; C 5.91 5.21 1.78; C 6.95 6.25 1.62; C 8.11 5.73 2.36; C -0.65 6.34 2.49; C 0.46 5.54 2.44; C 1.58 6.27 1.83; C 1.05 7.66 1.61; C -0.32 7.65 1.97"}}, {"copies": 4, "per_nm²": 2.6, "each_further_copy_eV": {"rev-vdW-DF2": 5.57, "r²SCAN+rVV10": 6.33, "optB88-vdW": 5.45, "RPBE": 7.11, "range": "1.66 eV, 27% of their mean size (0.88 eV without RPBE)", "signs": "agree"}, "mean_of_all_copies_eV": {"rev-vdW-DF2": 5.4, "r²SCAN+rVV10": 6.09, "optB88-vdW": 5.34, "RPBE": 6.91}, "in_rev-vdW-DF2": {"copies_by_their_bonds": {"C to 1 Si; C to 1 Ta (×2)": 2, "C to 1 Si": 2}, "bonds_to_the_slab_Å": {"C–Si": "1.95 to 2.02", "C–Ta": "2.59 to 2.75"}, "to_the_nearest_other_copy_Å": "3.40 to 3.73", "mean_bader_charge_e": -0.65, "work_function_eV": 4.1, "largest_move_of_a_slab_atom_Å": 0.31, "structure_Å": "C 0.46 5.57 2.46; C 1.60 6.26 1.84; C 1.12 7.66 1.62; C -0.24 7.71 2.01; C -0.61 6.41 2.53; C 7.83 4.49 2.85; C 6.47 4.14 2.50; C 5.93 5.17 1.77; C 6.96 6.23 1.61; C 8.12 5.73 2.36; C -4.58 11.81 2.69; C -5.69 10.87 2.66; C -5.27 9.71 2.07; C -3.86 9.87 1.65; C -3.49 11.23 2.12; C 4.00 9.38 2.65; C 5.10 9.95 1.87; C 4.68 11.36 1.59; C 3.36 11.50 2.06; C 2.98 10.29 2.73"}}, {"copies": 5, "per_nm²": 3.3, "each_further_copy_eV": {"rev-vdW-DF2": 6.04, "r²SCAN+rVV10": 6.74, "optB88-vdW": 5.97, "RPBE": 7.94, "range": "1.97 eV, 30% of their mean size (0.77 eV without RPBE)", "signs": "agree"}, "mean_of_all_copies_eV": {"rev-vdW-DF2": 5.53, "r²SCAN+rVV10": 6.22, "optB88-vdW": 5.47, "RPBE": 7.12}, "in_rev-vdW-DF2": {"copies_by_their_bonds": {"C to 1 Si": 3, "C to 1 Si; C to 1 Ta (×2)": 1, "C to 1 Si; C to 1 Ta": 1}, "bonds_to_the_slab_Å": {"C–Si": "1.95 to 2.02", "C–Ta": "2.48 to 2.71"}, "to_the_nearest_other_copy_Å": "3.36 to 3.42", "mean_bader_charge_e": -0.66, "work_function_eV": 3.96, "largest_move_of_a_slab_atom_Å": 0.24, "structure_Å": "C 3.80 3.35 3.64; C 3.26 3.52 2.40; C 3.54 2.34 1.55; C 4.32 1.45 2.45; C 4.46 2.06 3.67; C -0.75 6.38 2.46; C 0.38 5.63 2.44; C 1.49 6.40 1.84; C 0.90 7.76 1.58; C -0.48 7.70 1.91; C -4.21 11.32 2.95; C -5.53 10.80 2.67; C -5.42 9.68 1.90; C -3.99 9.45 1.60; C -3.29 10.50 2.37; C 7.88 4.33 2.49; C 6.62 3.97 1.90; C 6.04 5.10 1.36; C 6.97 6.23 1.55; C 8.08 5.69 2.32; C 4.07 9.29 2.65; C 5.14 9.91 1.88; C 4.67 11.31 1.63; C 3.36 11.40 2.12; C 3.02 10.16 2.77"}}, {"copies": 6, "per_nm²": 3.9, "each_further_copy_eV": {"rev-vdW-DF2": 5.98, "r²SCAN+rVV10": 6.86, "optB88-vdW": 5.77, "RPBE": 7.58, "range": "1.81 eV, 28% of their mean size (1.09 eV without RPBE)", "signs": "agree"}, "mean_of_all_copies_eV": {"rev-vdW-DF2": 5.6, "r²SCAN+rVV10": 6.32, "optB88-vdW": 5.52, "RPBE": 7.19}, "in_rev-vdW-DF2": {"copies_by_their_bonds": {"C to 1 Si": 3, "C to 1 Si; C to 1 Ta": 1, "C to 1 Si (×2); C to 1 Ta": 1, "C to 1 Si; C to 1 Ta (×2)": 1}, "bonds_to_the_slab_Å": {"C–Si": "1.95 to 2.03", "C–Ta": "2.34 to 2.77"}, "to_the_nearest_other_copy_Å": "3.03 to 3.38", "mean_bader_charge_e": -0.76, "work_function_eV": 4.16, "largest_move_of_a_slab_atom_Å": 0.48, "structure_Å": "C 7.03 10.38 3.55; C 5.87 11.24 3.72; C 4.89 10.82 2.88; C 5.38 9.67 2.09; C 6.75 9.44 2.60; C 0.27 3.28 3.48; C -0.92 4.10 3.60; C -1.89 3.59 2.78; C -1.33 2.43 2.04; C 0.04 2.28 2.58; C 7.98 5.39 2.44; C 7.85 4.02 2.50; C 6.67 3.63 1.77; C 6.08 4.78 1.23; C 6.94 5.94 1.57; C 3.79 3.17 2.62; C 4.24 2.30 3.57; C 4.07 0.95 3.10; C 3.49 0.99 1.86; C 3.33 2.40 1.44; C -3.11 7.14 1.80; C -2.70 8.16 2.78; C -3.30 9.34 2.54; C -4.20 9.25 1.35; C -4.35 7.74 1.09; C 0.48 8.24 2.02; C 1.82 8.52 2.49; C 2.54 7.35 2.50; C 1.73 6.27 1.96; C 0.39 6.86 1.76"}}, {"copies": 7, "per_nm²": 4.6, "each_further_copy_eV": {"rev-vdW-DF2": 6.46, "r²SCAN+rVV10": 7.01, "optB88-vdW": 6.33, "RPBE": 8.58, "range": "2.25 eV, 32% of their mean size (0.68 eV without RPBE)", "signs": "agree"}, "mean_of_all_copies_eV": {"rev-vdW-DF2": 5.73, "r²SCAN+rVV10": 6.42, "optB88-vdW": 5.63, "RPBE": 7.39}, "in_rev-vdW-DF2": {"copies_by_their_bonds": {"C to 1 Si": 4, "C to 1 Si (×2); C to 1 Si and 1 Ta": 1, "C to 1 Si; C to 1 Ta": 1, "C to 1 Si and 1 Ta; H to 1 Ta": 1}, "bonds_to_the_slab_Å": {"C–Si": "1.95 to 2.40", "C–Ta": "2.33 to 2.69", "H–Ta": "2.12"}, "to_the_nearest_other_copy_Å": "3.14 to 3.33", "mean_bader_charge_e": -0.73, "work_function_eV": 4.06, "largest_move_of_a_slab_atom_Å": 0.34, "structure_Å": "C 4.68 2.10 2.52; C 5.31 0.93 2.77; C 4.89 -0.12 1.82; C 3.66 0.48 1.08; C 3.74 1.98 1.36; C -1.75 6.27 1.95; C -0.99 7.10 2.92; C -1.71 7.21 4.07; C -2.97 6.51 3.91; C -3.01 5.95 2.68; C 6.34 4.79 1.44; C 7.15 4.02 2.26; C 8.07 4.87 2.94; C 7.85 6.17 2.54; C 6.80 6.19 1.54; C 2.43 7.35 2.82; C 2.11 6.08 2.10; C 3.18 5.16 2.54; C 4.03 5.81 3.39; C 3.56 7.16 3.56; C 0.74 2.81 3.38; C 0.39 2.03 2.31; C -1.04 2.24 2.01; C -1.50 3.18 3.05; C -0.43 3.52 3.84; C 3.92 11.32 1.78; C 4.42 9.93 1.86; C 5.57 9.99 2.75; C 5.78 11.30 3.13; C 4.78 12.12 2.54; C 9.87 8.75 1.07; C 10.98 9.03 2.02; C 10.47 9.66 3.12; C 9.05 9.78 2.97; C 8.67 9.25 1.77"}}, {"copies": 8, "per_nm²": 5.2, "each_further_copy_eV": {"rev-vdW-DF2": 7.22, "r²SCAN+rVV10": 7.88, "optB88-vdW": 7.04, "RPBE": 9.25, "range": "2.21 eV, 28% of their mean size (0.84 eV without RPBE)", "signs": "agree"}, "mean_of_all_copies_eV": {"rev-vdW-DF2": 5.91, "r²SCAN+rVV10": 6.6, "optB88-vdW": 5.81, "RPBE": 7.62}, "in_rev-vdW-DF2": {"copies_by_their_bonds": {"C to 1 Si": 5, "C to 1 Si; C to 1 Ta; H to 1 Ta": 2, "C to 1 Si; H to 1 Ta": 1}, "bonds_to_the_slab_Å": {"C–Si": "1.94 to 2.00", "C–Ta": "2.52 to 2.64", "H–Ta": "2.08 to 2.22"}, "to_the_nearest_other_copy_Å": "2.83 to 3.21", "mean_bader_charge_e": -0.63, "work_function_eV": 3.97, "largest_move_of_a_slab_atom_Å": 0.42, "structure_Å": "C 10.61 5.09 2.79; C 10.71 4.32 1.66; C 9.78 3.16 1.78; C 9.13 3.37 3.09; C 9.65 4.49 3.67; C 7.58 5.62 1.53; C 7.80 6.43 2.75; C 7.00 5.95 3.75; C 6.23 4.84 3.25; C 6.58 4.61 1.95; C 1.54 11.91 3.54; C 2.13 11.50 2.39; C 1.43 10.28 1.89; C 0.34 10.08 2.88; C 0.44 11.03 3.85; C 1.57 7.40 3.87; C 1.01 6.62 2.91; C 2.09 6.06 2.05; C 3.33 6.63 2.64; C 3.00 7.42 3.70; C -1.79 1.84 2.89; C -0.86 2.46 1.92; C -0.44 3.71 2.58; C -1.03 3.80 3.80; C -1.87 2.63 4.00; C 10.08 8.78 1.21; C 11.17 8.56 2.21; C 10.78 9.05 3.42; C 9.46 9.63 3.29; C 9.03 9.47 2.01; C 4.03 2.13 1.36; C 3.48 3.02 2.38; C 2.35 2.45 2.91; C 2.09 1.21 2.25; C 3.09 0.98 1.33; C 6.32 8.97 3.84; C 5.89 8.60 2.60; C 5.01 9.64 2.05; C 5.00 10.68 3.11; C 5.75 10.26 4.16"}}, {"copies": 9, "per_nm²": 5.9, "each_further_copy_eV": {"rev-vdW-DF2": 7.7, "r²SCAN+rVV10": 8.4, "optB88-vdW": 7.91, "RPBE": 10.46, "range": "2.76 eV, 32% of their mean size (0.70 eV without RPBE)", "signs": "agree"}, "mean_of_all_copies_eV": {"rev-vdW-DF2": 6.11, "r²SCAN+rVV10": 6.8, "optB88-vdW": 6.04, "RPBE": 7.94}, "in_rev-vdW-DF2": {"copies_by_their_bonds": {"C to 1 Si": 4, "C to 1 Si and 1 Ta; H to 1 Ta": 3, "C to 1 Si; C to 1 Ta; H to 1 Ta": 1, "C to 1 Si (×2); C to 1 Ta (×2); C to 2 Ta; H to 1 Ta": 1}, "bonds_to_the_slab_Å": {"C–Si": "1.90 to 2.08", "C–Ta": "2.31 to 2.73", "H–Ta": "1.95 to 2.16"}, "to_the_nearest_other_copy_Å": "2.77 to 3.18", "mean_bader_charge_e": -0.77, "work_function_eV": 3.88, "largest_move_of_a_slab_atom_Å": 0.52, "structure_Å": "C 3.31 1.53 1.14; C 4.18 1.03 2.23; C 3.90 1.70 3.39; C 2.84 2.64 3.14; C 2.45 2.53 1.84; C 0.95 5.15 3.08; C 2.03 5.74 2.24; C 2.60 6.78 3.15; C 1.96 6.74 4.35; C 0.93 5.74 4.31; C 5.53 8.75 3.10; C 6.08 9.63 2.04; C 6.31 10.91 2.74; C 5.89 10.81 4.03; C 5.42 9.46 4.26; C 9.10 5.16 3.33; C 9.49 5.38 2.04; C 9.78 4.09 1.38; C 9.53 3.09 2.45; C 9.09 3.74 3.58; C -0.59 8.49 3.09; C -0.46 7.85 1.88; C -1.46 6.74 1.82; C -2.19 6.86 3.10; C -1.64 7.86 3.84; C 9.27 8.66 1.99; C 10.55 9.28 1.53; C 11.03 9.99 2.75; C 10.20 9.72 3.78; C 9.08 8.92 3.31; C 5.05 6.38 0.81; C 4.66 4.99 0.39; C 5.44 4.04 1.21; C 6.63 4.69 1.50; C 6.54 6.17 1.18; C 13.87 1.78 2.64; C 13.16 2.85 1.91; C 12.35 3.53 2.96; C 12.61 2.94 4.16; C 13.54 1.85 3.96; C 2.33 11.46 3.64; C 2.39 10.03 3.50; C 2.44 9.72 2.18; C 2.39 10.97 1.38; C 2.28 12.03 2.40"}}], "denser_layers": "With 10 copies PET-MAD's relaxations left no such layer: two copies came within bonding distance (64 starts). DFT didn't try that count. So the last row is where the search ended, and a real layer may saturate before or after it.", "whether_the_methods_agree_on_further_copies": {"margin_eV": 0.05, "on_each_member's_sign": {"agree": 9, "disagree": 0}, "on_each_pair's_order": {"agree": 34, "disagree": 1, "too_close_to_tell": 1}}, "run_times": ["a search for a fragment's layers with the learned potential PET-MAD (207 atoms): 10,666 s on 16 vCPUs (AMD EPYC).", "anneals by molecular dynamics, and relaxations with a learned potential, and not DFT, 9 runs (97 to 177 atoms): 92 to 139 s each on one shared H100.", "relaxations with a learned potential, and not DFT, 9 runs (97 to 177 atoms): 2 to 3 s each on one shared H100.", "rev-vdW-DF2 relaxation of a slab in our DFT code, 39 runs (87 to 177 atoms): 36 to 834 s each on 16 vCPUs (AMD EPYC).", "rev-vdW-DF2 single point on a slab in our DFT code, with a search for lower electronic states, 11 runs (87 to 177 atoms): 24 to 638 s each on 16 vCPUs (AMD EPYC, Intel Xeon).", "r²SCAN+rVV10 single point on a slab in our DFT code, with a search for lower electronic states, 10 runs (87 to 177 atoms): 135 to 697 s each on 16 vCPUs (AMD EPYC, Intel Xeon).", "optB88-vdW single point on a slab in our DFT code, with a search for lower electronic states, 10 runs (87 to 177 atoms): 43 to 164 s each on 16 vCPUs (AMD EPYC, Intel Xeon).", "RPBE single point on a slab in our DFT code, with a search for lower electronic states, 10 runs (87 to 177 atoms): 48 to 129 s each on 16 vCPUs (AMD EPYC, Intel Xeon)."]}